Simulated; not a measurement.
{"formula": "Sn3As2Te2S4", "space_group": "R-3m", "property": "lattice thermal conductivity", "of": {"temperature_K": 300}, "method": {"name": "harmonic phonons by finite displacements in r²SCAN+rVV10", "program": "Our DFT code for the forces and phonopy 4.13 for the interpolation, with our own scripts for the force constants and sums", "known_error": "In our tests of r²SCAN, 11 of 136 crystals with a measured structure had an imaginary mode, and in 7 crystals whose lowest mode was at 20i to 73i cm⁻¹, VASP's lay within 9 cm⁻¹ of it."}, "notes": ["Wavevectors q are in the reciprocal axes of the conventional cell.", "The values leave out spin–orbit coupling.", "The remaining notes are on the crystal's structure and ground state.", "The ground state's two gaps alone don't show whether spin–orbit coupling has inverted the bands."], "caution": "Some of these results are doubtful; see the notes after them.", "structure": {"cell": {"a": 3.999, "c": 59.01}, "sites": [["Sn", "3a", 0, 0, 0], ["Sn", "6c", 0, 0, 0.2751], ["As", "6c", 0, 0, 0.4461], ["Te", "6c", 0, 0, 0.1939], ["S", "6c", 0, 0, 0.0856], ["S", "6c", 0, 0, 0.3622]], "relaxed_in": "r²SCAN+rVV10", "starting_structure": "a calculated one, made by putting other elements into a structure from the Materials Project or the Crystallography Open Database and relaxing it with the learned potential PET-OMat"}, "values": {"conductivity_W_per_m_K": null}, "ground_state": {"method": "r²SCAN+rVV10", "program": "our DFT code", "energy_above_hull_meV_per_atom": 87, "magnetic_order": "none"}, "notes_on_the_results": {"notes": ["No conductivity was calculated, since the Boltzmann equation needs every phonon to be real.", "There are imaginary modes at 3 of the 4 wavevectors that were calculated. The lowest calculated mode is 58i cm⁻¹ at q = (0, 1/2, 1). It has 54% of its kinetic energy on S, 23% on As and 23% on Sn. S moves furthest. So the crystal would distort at 0 K, unless zero-point motion prevents it. Heat can make such a structure stable, which harmonic phonons can't show.", "The remaining notes are on the crystal's structure and ground state.", "In r²SCAN+rVV10, a gap as narrow as this crystal's is often half the real one, or less."]}, "run_times": {"this_property": ["Our DFT code, r²SCAN+rVV10 single point, 43 runs: from 10 s (11 atoms, 392 k-points) to 77 s (22 atoms, 196 k-points) on 16 vCPUs (AMD EPYC), summing to 36 min.", "phonopy, phonon spectrum and thermal properties from given force constants (11 atoms): 2 s on 4 vCPUs (AMD EPYC).", "phonopy, phonon density of states from given force constants (11 atoms): 2 s on 4 vCPUs (AMD EPYC).", "Together these used 9.7 vCPU-hours."]}}